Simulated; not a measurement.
{"formula": "SrPt3Al2", "space_group": "P6/mmm", "property": "relaxed structure and formation energy", "method": {"name": "r²SCAN", "program": "our DFT code", "known_error": "On alloys and other crystals with few anions or none in our tests, it missed measured formation enthalpies by 0.05 eV per atom and volumes by 1.5% on average."}, "notes": ["A learned potential took the relaxation's first steps, and DFT finished it. No distortion of lower symmetry was looked for, except any that an order of spins or orbitals brings, so the crystal may be unstable against one.", "The values with spin–orbit coupling rest on a further run, with no atom moved. All the others leave it out. In our tests on six compounds, our DFT code and VASP differed by 0.01 eV per atom on average in the coupling's effect on the formation energy.", "The hull is built from a list of measured and predicted phases of these elements, in the same method. Most of those were relaxed by a learned potential and then loosely by DFT, which in a few left the potential's cell as it was.", "In our tests the cohesive energies of 22 transition metals missed by 0.4 eV per atom on average, and a compound carries its elements' errors in proportion.", "The states at the Fermi level are averaged over about 0.1 eV.", "The formation energy is relative to fcc Sr (ferromagnetic in r²SCAN, unlike the real metal; the moments lower it by about 8 meV per atom), fcc Pt and fcc Al.", "Our list of phases has no other structure of this formula, so none was compared."], "values": {"formation_energy_eV_per_atom": -1.106, "energy_above_hull_meV_per_atom": 0, "cohesive_energy_eV_per_atom": 5.44, "band_gap_eV": 0.0, "states_at_fermi_level_per_eV_per_atom": 0.22, "unenhanced_sommerfeld_coefficient_mJ_per_K2_per_mol_of_atoms": 0.53, "density_g_per_cm3": 11.03, "volume_Å3_per_atom": 18.24, "magnetic_order": "none", "formation_energy_with_spin_orbit_eV_per_atom": -1.078, "band_gap_with_spin_orbit_eV": 0.0, "states_at_fermi_level_with_spin_orbit_per_eV_per_atom": 0.2, "dimensions_of_bonding": 3, "is_polar": false, "nearest_neighbours_Å": {"Pt–Al": 2.55, "Sr–Al": 3.29}, "neighbours": {"Sr": "6 Al at 3.29 Å, 12 Pt at 3.45 Å and 2 Sr at 3.90 Å", "Pt": "4 Al at 2.55 Å, 4 Pt at 2.85 Å and 4 Sr at 3.45 Å", "Al": "6 Pt at 2.55 Å, 3 Sr at 3.29 Å and 3 Al at 3.29 Å"}, "lowest_mixture_of_other_formulas": [{"formula": "SrPt2Al", "space_group": "R-3m", "share_of_atoms": 0.667, "formation_energy_eV_per_atom": -1.049, "structure_is_by_analogy": true}, {"formula": "PtAl", "space_group": "P2_13", "share_of_atoms": 0.333, "formation_energy_eV_per_atom": -1.11, "structure_is_from": "the Materials Project"}], "energy_above_that_mixture_meV_per_atom": -37}, "measured": ["Measured at 293 K: a = 5.663 Å and c = 3.894 Å (Stegemann et al., Journal of Solid State Chemistry, 2016; COD 1561387). The relaxed volume is 1.2% larger.", "Measured: volume 18.02 Å³/atom (293 K, diffraction)."], "structure": {"cell": {"a": 5.69, "c": 3.902}, "sites": [["Sr", "1a", 0, 0, 0], ["Pt", "3g", 0.5, 0, 0.5], ["Al", "2c", "1/3", "2/3", 0]], "relaxed_in": "r²SCAN", "before_relaxation": {"source": "a measured one from the Crystallography Open Database", "space_group": "P6/mmm", "cell": {"a": 5.663, "c": 3.894}, "sites": [["Sr", "1a", 0, 0, 0], ["Pt", "3g", 0.5, 0, 0.5], ["Al", "2c", "1/3", "2/3", 0]]}}, "notes_on_the_results": {"notes": ["The relaxed crystal is itself among the listed phases, and the Materials Project or the COD lists a sample in its space group.", "No lower state came from starting with parallel spins."]}, "run_times": {"relaxation_and_ground_state": ["Our DFT code, r²SCAN single point, 5 runs (6 atoms): from 3 s (324 k-points, light settings) to 11 s (324 k-points, spin-polarised, light settings) on 4 vCPUs (AMD EPYC), summing to 35 s.", "Our DFT code, r²SCAN relaxation (6 atoms, 490 k-points, 5 steps): 15 s on 4 vCPUs (AMD EPYC).", "Our DFT code, r²SCAN relaxation (6 atoms, 1,053 k-points, 5 steps): 11 s on 16 vCPUs (AMD EPYC).", "Our DFT code, r²SCAN single point with band energies (6 atoms, 490 k-points, bands at 185 k-points): 10 s on 4 vCPUs (AMD EPYC).", "Our DFT code, r²SCAN single point with density of states (6 atoms, 200 k-points, 1,600-point k-mesh for the density of states): 6 s on 4 vCPUs (AMD EPYC).", "Our DFT code, r²SCAN+SOC single point with density of states (6 atoms, 200 k-points, 1,600-point k-mesh for the density of states): 20 s on 16 vCPUs (AMD EPYC).", "Together these used 13 vCPU-minutes."]}}